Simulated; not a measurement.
{"formula": "CaF2", "space_group": "Fm-3m", "property": "the optical frequencies, with the atoms that move in each", "method": {"name": "lattice dynamics at Γ, starting from the crystal as relaxed in revPBE", "program": "our DFT code", "run_in": "revPBE", "as_run": ["Our DFT code calculated the vibrations at Γ by perturbation theory in revPBE, for the relaxed crystal."], "in_general": "The harmonic frequencies at the zone centre of the primitive cell are calculated in the ground state's own method and magnetic order, for a metal or an insulator. They leave out the longitudinal shift, anharmonicity and the rest of the zone, so they can't show that a crystal is stable. Against 15 or more crystals' measurements, r²SCAN's and HSE06's highest frequency was typically 2 or 3% off, more if soft. Our DFT code gives the force constants, or VASP the forces on displaced atoms, from which our own scripts take them. The scripts impose the crystal's symmetry and the acoustic sum rule, and find the modes."}, "notes": ["Our DFT code calculated the vibrations at Γ by perturbation theory in revPBE, for the relaxed crystal."], "structure": {"cell": {"a": 5.587}, "sites": [["Ca", "4a", 0, 0, 0], ["F", "8c", 0.25, 0.25, 0.25]], "relaxed_in": "revPBE", "starting_structure": "a measured one from the Crystallography Open Database"}, "values": {"lowest_optical_vibration_at_Γ_in_cm⁻¹": 205, "highest_vibration_at_Γ_without_the_longitudinal_shift_in_cm⁻¹": 292}, "notes_on_the_results": {"notes": ["Optical vibrations at Γ in cm⁻¹, each with the element that has the largest share of its kinetic energy: 205 (×3, 51% F), 292 (×3, 100% F). In a polar crystal these are the transverse frequencies.", "Each element's frequency in cm⁻¹, if one of its atoms moved in every primitive cell, all in step, with the other atoms held, as a root mean square over sites and directions: Ca 143 and F 231. That leaves out the forces between an atom and its own copies, the nearest 4.0 Å away, so an atom that moved alone could be far faster. The root mean square of all the frequencies at Γ, with the three acoustic ones as zero, is 206 cm⁻¹."]}, "run_times": {"this_calculation": ["Our DFT code, revPBE DFPT Γ-point phonons with their ground state (3 atoms, 6×6×6 k-mesh): 6 s on 4 vCPUs (Intel Xeon)."]}}